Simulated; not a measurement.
{"formula": "AgV6O15", "space_group": "Cm", "property": "band gap", "method": {"name": "HSE06, without phonons or spin–orbit coupling", "program": "dft", "known_error": "In our tests HSE06 and r²SCAN disagreed on which magnets are half-metals, as on Co₂MnSi and Co₂FeSi, and we have no test of one spin's gap against measurement."}, "notes": ["HSE06 exaggerates a metal's splitting of the spins, and can make a half-metal of one that really has no such gap, or no moments.", "The calculation keeps the crystal's symmetry, so it could miss a gap that needs orbitals or charges to order, or atoms to pair.", "The remaining notes are on the crystal's structure and ground state.", "r²SCAN+U can choose the wrong magnetic order, or give one to a crystal that really has none."], "caution": "The crystal's structure or ground state is in some doubt; see the notes after the results.", "values": {"band_gap_eV": 0.0, "gap_of_one_spin_eV": 2.61, "sizes_of_the_largest_moments_within_atomic_spheres_μB": {"V": 0.35}}, "structure": {"cell": {"a": 15.401, "b": 3.591, "c": 10.058, "beta": 110.49}, "sites": [["Ag", "2a", -0.0008, 0, -0.0032], ["V", "2a", 0.1135, 0, 0.5188], ["V", "2a", 0.283, 0, 0.8113], ["V", "2a", 0.3384, 0, 0.5087], ["V", "2a", 0.6591, 0, 0.2989], ["V", "2a", 0.7057, 0, 0.9897], ["V", "2a", 0.8797, 0, 0.2836], ["O", "2a", 0.1103, 0, 0.675], ["O", "2a", 0.1813, 0, 0.3426], ["O", "2a", 0.2364, 0, 0.9732], ["O", "2a", 0.2634, 0, 0.6249], ["O", "2a", 0.364, 0, 0.3275], ["O", "2a", 0.3941, 0, 0.8828], ["O", "2a", 0.4376, 0, 0.6246], ["O", "2a", 0.5583, 0, 0.176], ["O", "2a", 0.5952, 0, 0.9307], ["O", "2a", 0.6322, 0, 0.4765], ["O", "2a", 0.7331, 0, 0.1774], ["O", "2a", 0.7531, 0, 0.8275], ["O", "2a", 0.8129, 0, 0.4577], ["O", "2a", 0.8885, 0, 0.1294], ["O", "2a", 0.9973, 0, 0.4041]], "relaxed_in": "r²SCAN+U (U = 1 eV on V)", "starting_structure": "a calculated one from the Materials Project"}, "ground_state": {"method": "r²SCAN+U", "program": "dft", "energy_above_hull_meV_per_atom": 7, "band_gap_eV": 0.0, "magnetic_order": "ferromagnetic", "kind_of_order_is_decided_in_this_method": false}, "notes_on_the_results": {"notes": ["It is a half-metal in HSE06: the minority spin has a gap of 2.61 eV, with the Fermi level about 2.4 eV above the gap's lower edge.", "In r²SCAN+U it is a half-metal too.", "The remaining notes are on the crystal's structure and ground state.", "The magnetic order is undecided, since the lowest states are too close to rank with confidence.", "The ground state's Fermi level lies about 0.6 eV above a gap of about 0.9 eV, with 1 electron between them for every 22 atoms.", "The crystal comes out as a metal with its U, which suits insulators: a U favours moments, and an order of charges or orbitals that would open a gap can be missed."]}, "run_times": {"this_property": ["HSE06 single point with band energies, 2 runs (22 atoms, 60 k-points, bands at 8 k-points, spin-polarised): 2.9 to 4.1 min each on 16 vCPUs (AMD EPYC).", "PBEsol+U single point, 2 runs (22 atoms, 15 k-points, spin-polarised): 11 to 12 s each on 4 vCPUs (AMD EPYC).", "PBEsol+U search for the lowest filling of the orbitals (22 atoms, 15 k-points, spin-polarised, light settings): 38 s on 4 vCPUs (AMD EPYC).", "Together these used 1.9 vCPU-hours."]}}